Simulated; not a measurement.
{"formula": "CsCuHfTe2Se", "space_group": "P2_1/m", "property": "relaxed structure and formation energy", "method": {"name": "r²SCAN+rVV10", "program": "dft"}, "notes": ["A learned potential took the relaxation's first steps, and DFT finished it. No distortion of lower symmetry was looked for, except any that an order of spins or orbitals brings, so the crystal may be unstable against one.", "The values with spin–orbit coupling rest on a further run, with no atom moved. All the others leave it out.", "The hull is built from a list of measured and predicted phases of these elements, in the same method. Most of those were relaxed by a learned potential and then loosely by DFT, which in a few left the potential's cell as it was.", "In our tests the cohesive energies of 22 transition metals missed by 0.4 eV per atom on average, and a compound carries its elements' errors in proportion.", "A label such as Te1 counts that element's sites, in the structure's order.", "Our list of phases has no other structure of this formula, so none was compared.", "r²SCAN+rVV10 puts Cu's and Ag's filled d levels too high, so such a compound's gap is typically 0.6 to 1.1 eV too narrow, and can close."], "caution": "Some of these results are doubtful; see the notes after them.", "values": {"formation_energy_eV_per_atom": -1.078, "energy_above_hull_meV_per_atom": 0, "cohesive_energy_eV_per_atom": 4.3, "band_gap_eV": 0.14, "gap_is_direct": false, "least_direct_gap_eV": 0.21, "density_g_per_cm3": 6.51, "volume_Å3_per_atom": 30.13, "magnetic_order": "none", "formation_energy_with_spin_orbit_eV_per_atom": -1.072, "band_gap_with_spin_orbit_eV": 0.11, "least_direct_gap_with_spin_orbit_eV": 0.2, "dimensions_of_bonding": 3, "is_polar": false, "nearest_neighbours_Å": {"Cu–Te": 2.61, "Hf–Se": 2.72, "Cs–Se": 3.55}, "neighbours": {"Cs": "2 Se at 3.55 Å, 6 Te at 3.75 to 4.21 Å and 2 Cs at 4.06 Å", "Cu": "4 Te (1 at 2.61, 2 at 2.62 and 1 at 2.67 Å), 2 Cu at 2.87 Å and 2 Hf at 3.27 Å [CuTe₄ tetrahedron, angles 101 to 114°]", "Hf": "3 Se at 2.72 Å, 3 Te (1 at 2.81 and 2 at 2.88 Å) and 2 Cu at 3.27 Å [HfSe₃Te₃ octahedron, angles 82 to 100°]", "Te1": "1 Cu at 2.61 Å, 2 Hf at 2.88 Å and 3 Cs (2 at 3.75 and 1 at 3.95 Å)", "Te2": "3 Cu (2 at 2.62 and 1 at 2.67 Å), 1 Hf at 2.81 Å and 3 Cs (2 at 3.79 and 1 at 4.21 Å)", "Se": "3 Hf at 2.72 Å and 2 Cs at 3.55 Å"}, "lowest_mixture_of_other_formulas": [{"formula": "CsCuHfTe3", "space_group": "P2_1/m", "share_of_atoms": 0.667, "formation_energy_eV_per_atom": -0.926, "structure_is_from": "Alexandria"}, {"formula": "CsCuHfSe3", "space_group": "Cmcm", "share_of_atoms": 0.333, "formation_energy_eV_per_atom": -1.319, "structure_is_from": "OQMD"}], "energy_above_that_mixture_meV_per_atom": -21}, "structure": {"cell": {"a": 9.352, "b": 4.06, "c": 10.644, "beta": 116.56}, "sites": [["Cs", "2e", 0.0004, 0.25, 0.2305], ["Cu", "2e", 0.481, 0.25, 0.8987], ["Hf", "2e", 0.5279, 0.25, 0.3457], ["Te", "2e", 0.2477, 0.25, 0.6435], ["Te", "2e", 0.3245, 0.25, 0.0553], ["Se", "2e", 0.6512, 0.25, 0.6302]], "relaxed_in": "r²SCAN+rVV10", "before_relaxation": {"source": "a calculated one from the Open Quantum Materials Database", "space_group": "P2_1/m", "cell": {"a": 9.444, "b": 4.09, "c": 10.735, "beta": 115.54}, "sites": [["Cs", "2e", 0.0017, 0.25, 0.2289], ["Cu", "2e", 0.4803, 0.25, 0.8971], ["Hf", "2e", 0.5266, 0.25, 0.3455], ["Te", "2e", 0.2514, 0.25, 0.6469], ["Te", "2e", 0.3267, 0.25, 0.0586], ["Se", "2e", 0.6502, 0.25, 0.6274]]}}, "notes_on_the_results": {"notes": ["With a gap as narrow as this crystal's, r²SCAN+rVV10 can put the wrong valley lowest, as it does in Ge.", "Through its 4 Te, Cu shares edges with 2 Cu and 2 Hf, and corners with 2 Cu (Cu–Te–Cu 101°) and 1 Hf. Through its 3 Te and 3 Se, Hf shares edges with 2 Cu and 4 Hf, and a corner with 1 Cu. That count leaves out Cs.", "The formation energy is relative to bcc Cs, fcc Cu, hcp Hf, trigonal Te and trigonal Se.", "No moments survive from a start with parallel spins.", "The band gap is indirect, from Γ to the zone-boundary point k = (0, 0, 0.5). The least direct gap lies at Γ. Here k is in the reciprocal axes of the conventional cell.", "Spin–orbit coupling changes the gap by at most a third, and on average narrows the direct gaps by under a third of the least one, so the bands are taken not to be inverted by it."], "on_the_method": {"known_error": "On compounds with a large volume per atom in our tests, it missed measured formation enthalpies by 0.06 eV per atom and volumes by 1.7% on average. Its competing phases and elements may have used any of our builds. Put on one zero, their energies agreed within 0.13 meV per atom in nine of ten, but about one magnetic run in fifty ended in another state."}}, "run_times": {"relaxation_and_ground_state": ["The learned potential PET-MAD, first guess at the structure, which DFT may not use (12 atoms): 12 s on 4 vCPUs (AMD EPYC).", "r²SCAN+rVV10 single point, 4 runs (12 atoms): from 17 s (36 k-points, light settings) to 42 s (32 k-points, spin-polarised) on 4 vCPUs (Intel Xeon), summing to 1.8 min.", "r²SCAN+rVV10 single point, 2 runs (12 atoms): 10 s (120 k-points) and 17 s (128 k-points) on 16 vCPUs (Intel Xeon).", "r²SCAN+rVV10 relaxation (12 atoms, 63 k-points, 6 steps): 14 s on 16 vCPUs (Intel Xeon).", "r²SCAN+rVV10 single point with band energies, 2 runs (12 atoms, 72 k-points): 8 s (bands at 21 k-points) and 22 s (bands at 118 k-points) on 16 vCPUs (Intel Xeon).", "r²SCAN+rVV10+SOC single point with band energies, 2 runs (12 atoms, 36 k-points): 25 s (with a search for the band edges over many further k-points) and 26 s (bands at 12 k-points) on 16 vCPUs (Intel Xeon).", "Together these used 40 vCPU-minutes."]}}